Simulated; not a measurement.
{"material": "amorphous SiO₂/largely crystalline HfO₂ with an oxide layer of 75% La and 25% Hg", "family": "dipole layers between amorphous silica and largely crystalline hafnia", "design": {"dopant": "La", "codopant": "Hg", "share": 25}, "added_cations_1e14_per_cm2": {"Hg": 1.81, "La": 5.44}, "method": "Learned potentials made this structure. NEP89 quenched the two films, and PET-MAD relaxed them, and then, with every mass set to 25 u, melted the middle of the stack at 5000 K, held it at 3200 K for 4.5 ps, cooled it to 1400 K in 9 ps and then to 100 K, and relaxed it. r²SCAN at 500 eV (PAW, Γ point, dipole correction) then relaxed it for up to 12 steps, towards 0.12 eV/Å. Atoms tagged 0 stayed where the potentials put them, and those tagged 2 moved as one body. The undoped stacks' and crystalline oxides' values were calculated beforehand in the DFT code, with the same PAW files. A threshold shift is the vacuum step of a blank, which is the same stack with a layer of HfO₂, less this stack's.", "check_against_measurements": "This method missed its check: for six elements, differences between mean shifts were 0.32 V off, where 0.25 was allowed and predicting no change gives 0.44. That supports a large change's direction, and not its size. The other quantities are unchecked. No measured shift was compared for Hg.", "limits": "There is no silicon channel, gate metal or fixed charge, and the layer was put at the interface by hand. The potentials have no explicit long-range electrostatics. PET-MAD's energies favour large dipoles more than r²SCAN's do, so it probably exaggerates differences between layers. The slab's free faces can set its gap. The melt's height is fixed by an assumed volume for each oxide, which the added thickness mostly repeats.", "note": "This is one small glass. Its step scatters from glass to glass by 0.6 to 1.2 V, depending on the layer, so only the mean of many is a prediction. A state's shares are as the DFT code divides it among the atoms, and another division would give other shares.", "zero_of_the_shifts": "The blank only adds HfO₂ to HfO₂, which should shift nothing, yet its vacuum step lies 0.26 ± 0.05 V from that of the stack with no layer, for an unknown cause. So the zero of these shifts is unsure by about that much, and those from the blank were mostly more negative than the measured ones.", "threshold_shift_of_all_cells_V": {"mean": -0.756, "standard_error": 0.068, "cells": 102, "mean_from_the_stack_with_no_layer": -0.483}, "r2SCAN": {"vacuum_step_hafnia_less_silica_eV": -1.192, "slab_gap_eV": 3.001, "highest_filled_state_shares": {"O": 0.94, "Si": 0.0, "Hf": 0.06, "La": 0.0, "Hg": 0.0}, "lowest_empty_state_shares": {"O": 0.48, "Si": 0.05, "Hf": 0.0, "La": 0.03, "Hg": 0.44}, "threshold_shift_V": -0.302, "largest_force_left_eV_per_angstrom": 0.046, "dopants": {"Hg": {"effective_coordination_number": 2.31, "oxygen_bond_angstrom": 2.05, "share_of_its_oxygens_on_Si": 1.0, "share_of_its_oxygens_on_Hf": 0.0}, "La": {"effective_coordination_number": 5.28, "oxygen_bond_angstrom": 2.419, "share_of_its_oxygens_on_Si": 0.64, "share_of_its_oxygens_on_Hf": 0.48}}, "Si_O_Si_bridges": 39, "oxygens_on_one_Si": 18, "O_O_bonds": 0}, "HSE06_on_that_structure": {"vacuum_step_hafnia_less_silica_eV": -1.316, "slab_gap_eV": 4.191}, "structure_from_the_learned_potentials": {"cell_angstrom": [10.5, 10.5, 30.0], "elements": "O Si Si O O Si Si O O Si O O Si O O O O O Si O O O O O O O O O Si O O Si O O O Si Si O O O Si O O O Si O O Si O O Si Si Si O Si O O O O Si O O Si Si Si O Si Si O O O O Hf Hf O Hf Hf O O O Hf Hf O O O O O O O O O O Hf O O O Hf Hf Hf O O O O O O Hf O Hf O O O O O O O O O Hf Hf Hf O O O Hf O O O Hf O O Hf Hf Hf O O Hf O O Hf O O Hf O Hf La O Hg O O O O O La O La La Hg La La O O O O", "tags": "1000101111101001001100001010101011101111000010000101110001101010001001101211121122121222121222211212211122211212112222212111111212112122221111221111111111111111111", "positions_angstrom": [[10.428, 0.281, 10.074], [2.773, 7.508, 6.345], [5.548, 6.995, 7.149], [3.584, 1.217, 8.09], [3.641, 3.325, 9.849], [3.217, 6.475, 8.855], [3.006, 3.016, 11.299], [4.553, 9.612, 18.877], [1.781, 9.286, 12.614], [5.9, 0.224, 15.626], [8.339, 2.608, 9.356], [2.497, 7.604, 7.944], [5.139, 4.869, 16.868], [8.548, 8.969, 6.187], [0.393, 4.509, 6.924], [10.458, 1.196, 12.641], [6.854, 7.806, 7.661], [10.115, 5.268, 9.286], [4.694, 2.519, 8.927], [9.242, 5.843, 13.247], [9.142, 8.653, 8.757], [6.147, 5.694, 6.387], [2.276, 0.732, 5.957], [8.913, 0.657, 7.724], [2.309, 4.434, 11.792], [10.33, 0.14, 5.58], [5.036, 3.489, 15.938], [8.212, 4.478, 7.631], [0.382, 1.448, 11.1], [4.796, 1.503, 5.807], [10.377, 2.994, 10.781], [2.027, 4.667, 6.877], [3.116, 6.613, 10.456], [1.984, 1.744, 11.121], [5.532, 1.74, 10.07], [0.05, 9.358, 9.178], [8.059, 4.827, 12.759], [0.929, 9.716, 18.846], [6.682, 1.046, 12.306], [5.643, 9.168, 15.478], [6.69, 4.342, 7.088], [7.545, 0.778, 5.464], [4.416, 7.71, 6.193], [2.776, 3.269, 6.468], [6.195, 0.486, 10.902], [5.593, 3.934, 8.23], [2.401, 5.958, 5.909], [9.656, 5.201, 7.739], [9.346, 6.672, 7.128], [6.55, 5.236, 13.091], [8.824, 0.057, 6.192], [2.747, 6.032, 11.941], [0.769, 8.228, 11.912], [0.717, 8.376, 10.288], [1.202, 10.078, 6.285], [2.55, 5.073, 8.365], [4.798, 6.534, 8.509], [9.865, 8.362, 12.713], [8.361, 3.451, 13.593], [6.364, 1.635, 6.221], [8.277, 4.576, 11.146], [6.475, 1.238, 7.803], [9.218, 3.857, 10.053], [3.366, 1.736, 6.574], [7.773, 1.135, 8.786], [0.888, 9.844, 7.875], [9.27, 7.378, 13.917], [8.456, 7.984, 7.453], [6.737, 3.186, 5.976], [7.786, 7.857, 14.194], [7.494, 0.11, 9.972], [1.851, 8.677, 5.691], [6.042, 0.536, 19.131], [4.532, 2.131, 24.111], [6.01, 0.892, 17.147], [9.896, 0.603, 19.198], [0.823, 3.45, 20.402], [2.78, 0.983, 24.535], [1.528, 2.286, 15.359], [1.294, 1.779, 19.254], [2.778, 10.049, 23.007], [6.284, 10.047, 23.006], [10.2, 7.31, 15.231], [4.531, 3.384, 22.529], [8.331, 4.365, 18.486], [6.283, 8.674, 24.476], [9.781, 8.674, 24.487], [8.042, 8.636, 22.524], [9.479, 7.677, 19.555], [2.779, 6.236, 24.536], [6.519, 7.471, 20.128], [4.531, 0.66, 22.72], [9.779, 4.794, 23.012], [8.031, 5.912, 22.716], [6.282, 0.982, 24.534], [3.909, 6.79, 19.452], [7.992, 8.694, 20.405], [4.531, 7.382, 24.107], [4.752, 3.495, 20.213], [1.023, 8.636, 22.524], [8.033, 3.386, 22.527], [1.438, 6.62, 19.851], [2.811, 4.202, 20.548], [6.246, 9.953, 20.906], [1.03, 0.663, 22.718], [2.778, 4.795, 23.014], [4.53, 5.909, 22.721], [3.383, 2.128, 16.059], [9.661, 1.626, 17.468], [6.282, 3.424, 24.482], [6.643, 2.383, 19.645], [8.033, 0.663, 22.715], [4.025, 6.008, 16.573], [9.538, 2.224, 20.333], [1.03, 3.385, 22.531], [2.777, 8.675, 24.475], [6.281, 6.234, 24.534], [8.033, 2.13, 24.109], [6.281, 4.796, 23.011], [8.065, 3.73, 20.324], [4.532, 8.634, 22.524], [5.296, 9.66, 10.937], [4.212, 1.59, 19.732], [0.708, 2.932, 17.144], [6.294, 4.594, 20.938], [9.806, 9.858, 20.936], [2.92, 0.583, 17.13], [8.033, 7.382, 24.107], [9.795, 4.701, 20.941], [9.777, 3.422, 24.485], [2.659, 5.585, 18.482], [0.851, 8.344, 20.374], [1.028, 7.383, 24.108], [2.717, 9.483, 20.787], [9.778, 6.23, 24.536], [9.781, 10.044, 23.009], [9.781, 0.979, 24.536], [1.028, 5.91, 22.72], [4.707, 8.25, 20.366], [8.0, 10.24, 18.996], [1.774, 5.084, 14.64], [2.774, 0.251, 19.052], [2.781, 3.425, 24.486], [1.03, 2.129, 24.113], [0.426, 3.744, 13.767], [3.777, 6.514, 13.075], [3.543, 9.572, 11.779], [7.289, 0.961, 15.038], [1.294, 6.728, 12.287], [4.892, 4.435, 18.447], [1.481, 6.572, 17.239], [6.615, 5.379, 16.402], [5.795, 7.012, 14.605], [3.99, 2.616, 12.472], [5.88, 2.814, 13.559], [9.784, 6.194, 17.679], [8.707, 0.626, 13.535], [2.114, 7.09, 15.113], [7.794, 3.044, 16.684], [0.69, 4.394, 18.632], [2.695, 3.513, 17.395], [9.902, 4.032, 16.145], [4.703, 1.077, 14.87]]}, "structure_after_r2SCAN": {"cell_angstrom": [10.5, 10.5, 30.0], "elements": "O Si Si O O Si Si O O Si O O Si O O O O O Si O O O O O O O O O Si O O Si O O O Si Si O O O Si O O O Si O O Si O O Si Si Si O Si O O O O Si O O Si Si Si O Si Si O O O O Hf Hf O Hf Hf O O O Hf Hf O O O O O O O O O O Hf O O O Hf Hf Hf O O O O O O Hf O Hf O O O O O O O O O Hf Hf Hf O O O Hf O O O Hf O O Hf Hf Hf O O Hf O O Hf O O Hf O Hf La O Hg O O O O O La O La La Hg La La O O O O", "tags": "1000101111101001001100001010101011101111000010000101110001101010001001101211121122121222121222211212211122211212112222212111111212112122221111221111111111111111111", "positions_angstrom": [[10.334, 0.293, 10.005], [2.773, 7.508, 6.345], [5.548, 6.995, 7.149], [3.584, 1.217, 8.09], [3.627, 3.298, 9.836], [3.217, 6.475, 8.855], [2.912, 2.973, 11.244], [4.4, 9.358, 18.691], [1.766, 9.14, 12.702], [5.757, 0.05, 15.47], [8.33, 2.595, 9.329], [2.497, 7.604, 7.944], [4.988, 4.679, 16.722], [8.548, 8.969, 6.187], [0.393, 4.509, 6.924], [10.364, 1.075, 12.569], [6.854, 7.806, 7.661], [10.115, 5.268, 9.286], [4.701, 2.521, 8.927], [9.09, 5.728, 13.138], [9.142, 8.653, 8.757], [6.147, 5.694, 6.387], [2.276, 0.732, 5.957], [8.913, 0.657, 7.724], [2.205, 4.388, 11.688], [10.33, 0.14, 5.58], [4.896, 3.301, 15.786], [8.212, 4.478, 7.631], [0.285, 1.429, 11.054], [4.796, 1.503, 5.807], [10.265, 2.997, 10.839], [2.027, 4.667, 6.877], [3.09, 6.602, 10.451], [1.878, 1.723, 11.009], [5.56, 1.773, 10.082], [0.05, 9.358, 9.178], [7.909, 4.735, 12.591], [0.812, 9.454, 18.672], [6.486, 0.718, 12.284], [5.489, 8.998, 15.339], [6.69, 4.342, 7.088], [7.545, 0.778, 5.464], [4.416, 7.71, 6.193], [2.776, 3.269, 6.468], [6.086, 0.37, 10.787], [5.593, 3.934, 8.23], [2.401, 5.958, 5.909], [9.656, 5.201, 7.739], [9.346, 6.672, 7.128], [6.402, 5.09, 12.98], [8.824, 0.057, 6.192], [2.646, 5.961, 11.892], [0.718, 8.172, 11.922], [0.737, 8.42, 10.306], [1.202, 10.078, 6.285], [2.55, 5.073, 8.365], [4.798, 6.534, 8.509], [9.787, 8.282, 12.668], [8.228, 3.289, 13.271], [6.364, 1.635, 6.221], [8.135, 4.642, 10.966], [6.475, 1.238, 7.803], [9.174, 3.872, 10.017], [3.366, 1.736, 6.574], [7.773, 1.135, 8.786], [0.888, 9.844, 7.875], [9.13, 7.257, 13.809], [8.456, 7.984, 7.453], [6.737, 3.186, 5.976], [7.651, 7.759, 14.042], [7.446, 0.067, 9.924], [1.851, 8.677, 5.691], [5.902, 0.26, 18.974], [4.373, 1.805, 23.95], [5.884, 0.663, 17.007], [9.762, 0.32, 19.043], [0.663, 3.19, 20.236], [2.622, 0.657, 24.374], [1.314, 2.068, 15.198], [1.153, 1.515, 19.12], [2.62, 9.723, 22.847], [6.126, 9.721, 22.845], [10.035, 7.134, 15.136], [4.373, 3.058, 22.368], [8.192, 4.151, 18.386], [6.125, 8.348, 24.315], [9.623, 8.347, 24.326], [7.884, 8.31, 22.363], [9.347, 7.408, 19.365], [2.621, 5.909, 24.375], [6.361, 7.206, 19.937], [4.373, 0.334, 22.559], [9.62, 4.468, 22.851], [7.872, 5.586, 22.555], [6.124, 0.656, 24.373], [3.744, 6.558, 19.26], [7.849, 8.398, 20.229], [4.372, 7.056, 23.947], [4.584, 3.224, 20.027], [0.865, 8.31, 22.363], [7.875, 3.06, 22.366], [1.306, 6.312, 19.809], [2.661, 3.916, 20.383], [6.1, 9.671, 20.743], [0.872, 0.337, 22.558], [2.62, 4.469, 22.853], [4.372, 5.583, 22.56], [3.2, 1.987, 15.844], [9.491, 1.364, 17.343], [6.124, 3.098, 24.321], [6.534, 2.141, 19.329], [7.875, 0.337, 22.555], [3.893, 5.823, 16.399], [9.387, 1.937, 20.175], [0.872, 3.059, 22.371], [2.619, 8.349, 24.315], [6.123, 5.908, 24.374], [7.875, 1.804, 23.948], [6.123, 4.47, 22.85], [7.914, 3.436, 20.184], [4.374, 8.308, 22.363], [5.062, 9.652, 10.593], [4.095, 1.308, 19.621], [0.515, 2.681, 16.981], [6.132, 4.267, 20.784], [9.662, 9.562, 20.774], [2.801, 0.492, 17.005], [7.874, 7.056, 23.946], [9.631, 4.406, 20.799], [9.618, 3.096, 24.325], [2.462, 5.333, 18.358], [0.72, 8.062, 20.207], [0.869, 7.057, 23.948], [2.576, 9.207, 20.63], [9.62, 5.904, 24.375], [9.623, 9.718, 22.848], [9.623, 0.653, 24.376], [0.87, 5.584, 22.559], [4.552, 7.993, 20.186], [7.861, 9.957, 18.839], [1.631, 4.891, 14.518], [2.638, 0.005, 18.886], [2.623, 3.098, 24.326], [0.872, 1.803, 23.953], [0.229, 3.579, 13.654], [3.648, 6.426, 13.055], [3.45, 9.487, 11.702], [7.146, 0.811, 14.91], [1.185, 6.64, 12.213], [4.717, 4.191, 18.278], [1.3, 6.384, 17.166], [6.485, 5.172, 16.312], [5.679, 6.844, 14.521], [3.815, 2.543, 12.469], [5.79, 2.642, 13.425], [9.555, 5.936, 17.453], [8.581, 0.486, 13.408], [1.974, 6.897, 15.036], [7.542, 2.751, 16.71], [0.499, 4.138, 18.476], [2.501, 3.337, 17.203], [9.69, 3.77, 16.003], [4.556, 0.896, 14.731]]}, "run_times": ["melt and quench of 2 cells with the learned potential PET-MAD, 64 runs (163 atoms): 2,840 to 6,545 s each on 4 vCPUs (AMD EPYC, Intel Xeon).", "r²SCAN relaxation, 112 runs (163 atoms): 130 to 1,193 s each on 16 vCPUs (AMD EPYC, Intel Xeon).", "HSE06 single point, 4 runs (163 atoms): 837 to 1,008 s each on 16 vCPUs (Intel Xeon)."]}